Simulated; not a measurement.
{"formula": "Ho(SeO3)F", "space_group": "P2_1/c", "property": "lattice thermal conductivity", "of": {"temperature_K": 300}, "method": {"name": "the phonons' Boltzmann equation with three-phonon, four-phonon and isotope scattering, and wave-like tunnelling between branches, on forces from r²SCAN", "program": "Our DFT code, phono3py 4.13 and FourPhonon 1.3, with our own scripts for the force constants", "known_error": "In our test of r²SCAN near 300 K on 44 crystals that are bonded in three dimensions, it lay typically 13% above single crystals' measured values and 50% above polycrystals', and one in ten was off by a factor of 2."}, "notes": ["The crystal is taken as perfectly ordered, and any mixing of its elements on one kind of site, as in a solid solution, would usually lower the conductivity, and greatly if their masses differ widely.", "The conductivity is a mean over directions, for the perfect lattice as it is at 0 K, whether or not that survives to this temperature.", "The force constants were fitted to the forces in 70 randomly displaced supercells, with Born charges found by perturbation theory in our DFT code with r²SCAN.", "The strongest bonds set the cubic forces' share, which says little of a loosely held atom.", "The carriers' medians are weighted by the heat that each mode carries, and that of the free path needn't be the product of the other two. These medians follow whichever modes still carry the heat, so more scattering can raise them.", "Branches are counted from the lowest at each wavevector.", "The phonons' mesh has 245 wavevectors, and a listed mode's share of the heat is that of all its equivalent wavevectors together. The modes nearest Γ also stand for the longer waves that the mesh misses, so their shares, and those of the lowest frequencies, depend on the mesh.", "Tunnelling between branches is in the conductivity, and is left out of the shares of the heat and of the medians.", "The 4f levels of Ho, which scatter phonons and hold heat in a real crystal, are left out.", "Wavevectors q are in the reciprocal axes of the conventional cell.", "Our tests of these vibrations against measurement had no crystal with a partly filled 4f shell in the core.", "The remaining notes are on the crystal's structure and ground state.", "Ho is calculated as trivalent, with its 4f electrons held in the core, so their moment and levels are left out. Its PAW file is pslibrary's, regenerated with an added f projector that was set by agreement with VASP.", "The gap in r²SCAN is usually too narrow, but the 4f levels that are left out, above all Pr's and Tb's, can really lie inside a wide gap, and make the real one narrower still."], "caution": "The crystal's structure or ground state is in some doubt; see the notes after the results.", "values": {"conductivity_W_per_m_K": 2.9, "conductivity_by_axis_W_per_m_K": {"a": 3.5, "b": 2.8, "c": 2.7}, "principal_conductivities_W_per_m_K": [2.5, 2.8, 3.6], "isotopically_pure_conductivity_W_per_m_K": 2.9, "conductivity_in_100_nm_grains_W_per_m_K": 2.2, "conductivity_by_axis_within_one_100_nm_grain_W_per_m_K": {"a": 2.6, "b": 2.1, "c": 2.1}, "frequency_below_which_heat_is_carried_in_100_nm_grains_cm-1": {"50%": 58, "90%": 203}, "percent_of_heat_by_the_lowest_three_branches_in_100_nm_grains": 64, "lattice_thermal_diffusivity_mm2_per_s": 1.2, "isochoric_heat_capacity_MJ_per_m3_K": 2.47, "heat_carriers": {"median_free_path_nm": 24, "median_speed_km_per_s": 2.3, "median_lifetime_ps": 8.4, "percent_of_heat_capacity_that_carries_half_the_heat": 0.76}, "frequency_below_which_heat_is_carried_cm-1": {"50%": 50, "90%": 146}, "percent_of_heat_by_frequency_cm-1": {"0 to 50": 49, "50 to 100": 34, "100 to 150": 7, "150 to 200": 2, "200 to 250": 1, "250 to 300": 1, "300 to 350": 1, "over 350": 5}, "percent_of_heat_by_branch": {"1": 27, "2": 23, "3": 22, "4": 3, "5": 3, "6": 2, "7 to 72": 19}, "modes_that_carry_the_most_heat": [{"branch": 3, "at": "q = (1/7, 0, 0)", "equivalent_wavevectors": 2, "frequency_cm-1": 41, "speed_km_per_s": 5.2, "lifetime_ps": 22, "percent_of_heat": 3.9}, {"branch": 3, "at": "q = (1/7, 1/7, 0)", "equivalent_wavevectors": 4, "frequency_cm-1": 47, "speed_km_per_s": 4.6, "lifetime_ps": 15, "percent_of_heat": 3.6}, {"branch": 1, "at": "q = (0, 1/7, 0)", "equivalent_wavevectors": 2, "frequency_cm-1": 17, "speed_km_per_s": 2.5, "lifetime_ps": 82, "percent_of_heat": 3.1}, {"branch": 2, "at": "q = (1/7, 0, 0)", "equivalent_wavevectors": 2, "frequency_cm-1": 19, "speed_km_per_s": 2.5, "lifetime_ps": 60, "percent_of_heat": 2.5}, {"branch": 1, "at": "q = (1/7, 0, 0)", "equivalent_wavevectors": 2, "frequency_cm-1": 16, "speed_km_per_s": 2.1, "lifetime_ps": 77, "percent_of_heat": 2.3}, {"branch": 1, "at": "q = (0, 0, 1/5)", "equivalent_wavevectors": 2, "frequency_cm-1": 20, "speed_km_per_s": 2.0, "lifetime_ps": 58, "percent_of_heat": 2.2}, {"branch": 1, "at": "q = (0, 1/7, 1/5)", "equivalent_wavevectors": 4, "frequency_cm-1": 26, "speed_km_per_s": 2.2, "lifetime_ps": 32, "percent_of_heat": 2.2}, {"branch": 3, "at": "q = (1/7, 0, −1/5)", "equivalent_wavevectors": 2, "frequency_cm-1": 52, "speed_km_per_s": 4.5, "lifetime_ps": 13, "percent_of_heat": 2.1}], "heat_capacity_weighted_anharmonic_linewidth_percent_of_frequency": 2.2, "cubic_forces_at_classical_thermal_displacements_percent_of_harmonic": 15, "four_phonon_percent_of_heat_carrying_phonons_scattering": 6, "tunnelling_percent_of_conductivity": 10}, "structure": {"cell": {"a": 6.551, "b": 6.869, "c": 7.139, "beta": 98.76}, "sites": [["Ho", "4e", 0.1386, 0.141, 0.3241], ["Se", "4e", 0.353, 0.6183, 0.2898], ["O", "4e", 0.1755, 0.0322, 0.649], ["O", "4e", 0.178, 0.6943, 0.7803], ["O", "4e", 0.4854, 0.1849, 0.3606], ["F", "4e", 0.1649, 0.1169, 0.0247]], "relaxed_in": "r²SCAN", "starting_structure": "a calculated one from the Materials Project"}, "ground_state": {"method": "r²SCAN", "program": "our DFT code", "energy_above_hull_meV_per_atom": 0, "magnetic_order_without_4f_moments": "none"}, "notes_on_the_results": {"notes": ["The direction of the lowest principal value lies 17° from the normal to a and b.", "The conductivity would be 6% higher without four-phonon scattering, and unchanged in the relaxation-time approximation.", "Our own correction for the longest sound waves, which phono3py's mesh samples poorly, gives 15% of the conductivity.", "The grains' walls are taken to scatter every phonon. The conductivity in grains includes 0.29 W/(m K) of tunnelling, which was calculated again with the walls' scattering added to the modes' widths. The values by axis within one grain include tunnelling.", "Tunnelling isn't calculated again for the mean values without four-phonon scattering and with one isotope of each element, but is held at 0.29 W/(m K).", "By the fitted force constants, the lowest optical mode at Γ is 61 cm⁻¹, moving the atoms mostly along a, with 56% of its kinetic energy on Ho, 30% on Se and 12% on O; and the lowest mode of the waves that double the cell, at q = (1/2, 0, 0), is 42 cm⁻¹, moving the atoms mostly along b, with 63% of its kinetic energy on Ho, 16% on Se and 12% on O. A mode can be low because its atoms are heavy, so these shares needn't show which atom is held most loosely.", "A separate calculation of its harmonic spectrum, by frozen waves, found no imaginary mode at its own wavevectors.", "The remaining notes are on the crystal's structure and ground state.", "Learned potentials relaxed some other structures of this formula and put them higher, and DFT didn't calculate them, so one may still be lower."]}, "run_times": {"this_property": ["Drawing of randomly displaced supercells: 4 s on 4 vCPUs (AMD EPYC).", "Our DFT code, r²SCAN single point, 74 runs: from 9 s (72 atoms, 4 k-points) to 43 s (120 atoms, 2×2×2 k-mesh) on 16 vCPUs (AMD EPYC), summing to 23 min.", "Our DFT code, r²SCAN DFPT permittivity and Born charges with their ground state (24 atoms, 36 k-points): 2.7 min on 16 vCPUs (AMD EPYC).", "phono3py and FourPhonon, phonon Boltzmann transport with three-phonon scattering and randomly sampled four-phonon processes, after a fit of force constants to given forces (24 atoms, 245 three-phonon q-points): 7.4 min on 16 vCPUs (AMD EPYC).", "Together these used 8.9 vCPU-hours."]}}